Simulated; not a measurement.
{"formula": "FeNi5Pt2", "space_group": "Pbam", "property": "magnetic ground state among collinear orders", "method": {"name": "r²SCAN", "program": "dft", "known_error": "On metals of V to Ni other than oxides and halides in our tests, it told rightly whether a magnet has a net moment or is an antiferromagnet in 82 of 96, made strong magnets' net moments 14% too large on average, and gave moments to 13 of 22 that have no magnetic order. Its competing phases and elements may have used any of our builds. Put on one zero, their energies agreed within 0.13 meV per atom in nine of ten, but about one magnetic run in fifty ended in another state."}, "notes": ["The moments are spins alone, and a site's is that within a sphere whose radius is about 0.4 of its atom's shortest bond.", "A label such as Ni1 counts that element's sites, in the structure's order.", "The values with spin–orbit coupling rest on a further run, with no atom moved and the spins started along c. All the others leave it out.", "Moments that are too large can reverse the polarisation's sign, as they do in iron.", "r²SCAN puts the magnetic metals Cr, Fe and Co too low in energy beside many of their compounds, so one that has been made can seem unstable, most of all where that element is among its competing phases.", "In our tests r²SCAN made most magnetic metals' net moments too large, a few by over half. A weak moment can be several times too large, and even a large one may not be real."], "caution": "Some of these results are doubtful; see the notes after them.", "structure": {"cell": {"a": 5.144, "b": 10.32, "c": 3.635}, "sites": [["Fe", "2a", 0, 0, 0], ["Ni", "2c", 0, 0.5, 0], ["Ni", "4g", 0.0042, 0.2467, 0], ["Ni", "4h", 0.2476, 0.6254, 0.5], ["Pt", "4h", 0.2499, 0.874, 0.5]], "relaxed_in": "r²SCAN", "starting_structure": "a calculated one from the Alexandria database"}, "values": {"magnetic_order": "ferromagnetic", "kind_of_order_is_decided_in_this_method": true, "net_moment_μB_per_formula_unit": 7.88, "magnetisation_T": 0.95, "site_moments_μB": {"Fe": 3.29, "Ni1": 0.87, "Ni2": 0.86, "Ni3": 0.88, "Pt": 0.37}, "spin_polarisation_at_fermi_level_percent": -57, "with_spin_orbit": {"sizes_of_spin_moments_μB": {"Fe": 3.29, "Ni": 0.89, "Pt": 0.38}, "net_spin_moment_μB_per_formula_unit": 8.03}, "without_it_on_the_same_k_points": {"sizes_of_spin_moments_μB": {"Fe": 3.3, "Ni": 0.9, "Pt": 0.38}, "net_spin_moment_μB_per_formula_unit": 8.09}, "list_of_orders": [{"order": "parallel spins", "energy_meV_per_magnetic_atom": 0}, {"order": "spins opposed in none of the Fe–Fe pairs at 3.63 Å, none at 5.14 Å and half at 5.77 Å", "energy_meV_per_magnetic_atom": 28}, {"order": "spins opposed in half of the Fe–Fe pairs at 3.63 Å, none at 5.14 Å and none at 5.77 Å", "energy_meV_per_magnetic_atom": 50}, {"order": "spins opposed in none of the Fe–Fe pairs at 3.63 Å, none at 5.14 Å and all at 5.77 Å", "energy_meV_per_magnetic_atom": 60}, {"order": "spins opposed in all of the Fe–Fe pairs at 3.63 Å, none at 5.14 Å and none at 5.77 Å", "energy_meV_per_magnetic_atom": 92}]}, "ground_state": {"method": "r²SCAN", "program": "dft", "energy_above_hull_meV_per_atom": 2}, "notes_on_the_results": {"notes": ["By their coarse meshes of k-points, the list's energies can be several meV off.", "The polarisation is averaged over about 0.1 eV, and is negative since it favours the minority spin.", "This is the lowest state found from 11 collinear starts. The list's distances and energies, per Fe or Ni atom, are from rougher runs with fewer k-points, on the structure relaxed from parallel spins. With the two compared states relaxed and with the full k-points, the best other state of short period (spins opposed in none of the pairs at 3.63 Å, none at 5.14 Å and all at 5.77 Å) lies 59 meV per Fe or Ni atom higher. An order that turns over less often, as with two layers up and two down, or unevenly, as with one spin in four, lies closer to parallel spins, at +28 meV per Fe or Ni atom in the rougher runs, but isn't counted as the best other state. At least one more order whose period is longer than the shortest in its direction lies closer too, and isn't counted either. The list leaves out further states, from +69 up."]}}